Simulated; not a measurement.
{"compound": "Ti(C5H5)(C3H3N2)Cl2", "formula": "C8H8Cl2N2Ti", "g_per_mol": 250.9, "ligands_with_charges_guessed_from_their_bond_lengths": {"C5H5": "c1cc[cH-]c1, bound by 5 C", "C3H3N2": "c1cn[n-]c1, bound by 2 N", "Cl": "[Cl-], bound by 1 Cl"}, "crystal": "The start is a measured structure (at 193 K, Irfan Saeed et al., 2009, doi:10.1021/ic9004246; COD 4302249). As it's used here, it's in Pbca and is made of molecules, with 8 C8H8Cl2N2Ti in a primitive cell.", "method": "Plane-wave PAW DFT in VASP 6.6.1, at 520 eV, without spin–orbit coupling. rev-vdW-DF2 relaxed the crystal, with its cell and in its starting symmetry unless a mode at Γ proved clearly unstable, and the free molecule. r²SCAN-D4, r²SCAN+rVV10 and, in all but the dearest crystals, PBE0-D4 are single points on those structures. The compound is taken to stay this crystal and to evaporate whole: melting, other crystal forms, the loss of a ligand and decomposition weren't calculated, so a value doesn't show that it can be sublimed. Each molecule is in a cube that keeps it over 9 Å from its images, with a dipole correction. The crystal's k-mesh is 2×2×1 for its energies, in a primitive cell of 7.1×11.9×23.3 Å, and repeats over at least 10.5 Å for its relaxation. PBE0's exact exchange is cut off at 7 Å in both phases. No larger or smaller molecule was tried in the vapour. Its vibrations weren't calculated, so it has no vapour pressure, and the crystal's stability is untested.", "known_errors": ["In a check against measurements, rev-vdW-DF2 met our marks for enthalpies and temperatures, but missed our mark for changes between like compounds. They're mostly halides, carbonyls, cyclopentadienyls and β-diketonates, with no amide or alkoxide. Some vibrations, single points and gases' shapes were redone after its first scores.", "On 69 measured crystals the enthalpy's mean error was 13% in rev-vdW-DF2, 13% in r²SCAN-D4, 19% in r²SCAN+rVV10 and 11% in PBE0-D4, with biases of +8%, +3%, +17% and +3%. Part of that is the measurements', as two of one compound differ by 13% on average, in the 39 that have several. In rev-vdW-DF2 the change between 92 like pairs was off by 14 kJ/mol (81% of its mean size), with the right sign in 40 of the 53 changes of 10 kJ/mol or more.", "On 29, the kelvins at which a measured pressure is reached were off by 8%, 12%, 8% and 12%, in that order of methods, and the pressures by a mean 1.0, 1.6, 1.0 and 1.7 powers of ten. For the 16 metal-organics, hypothetical packings included, log10 of the calculated pressure over the measured one averaged +1.2, +1.9, +0.1 and +2.4, and 9 M(acac)3's entropies of sublimation were 12 to 20% too high, which r²SCAN+rVV10's high enthalpies offset.", "Hypothetical packings were off by 24% in 25 enthalpies and 15% in 6 temperatures, in rev-vdW-DF2. The worst temperature, ZrBr4's, was off by -44%.", "A second DFT program, our DFT code, repeated 44 early crystals' static energies on the same structures. It differed by a mean 1.5% in r²SCAN+rVV10, but was always lower in rev-vdW-DF2: by 4 to 7% for compounds with carbon, and by up to 18% for halides.", "In small crystals, 680 eV (six tested) or finer grids (five) moved the static energies by 0.6% at most. Another 3 Å on the least vacuum and the mesh's least repeat (eleven) moved them by up to 0.3%, or 2% in SbI3. A larger cell for the vibrations moved six crystals' entropies by up to 1.6%, and their lowest optical modes by up to 7%, but in 39 whose first cell had forces of over 0.04 eV/Å it moved the entropy by up to 6%, and in 17 of those a low mode by 10 to 58%. ", "For a random 30 early molecules of over 35 atoms, a longer search of the gas's shapes, from another seed, gained at most 0.6 kJ/mol (0.3% of the static energy). "], "spin": {"net_unpaired_electrons": "0", "about": "No other spin of the crystal's own molecule was calculated."}, "sublimation": [{"change": "Ti(C5H5)(C3H3N2)Cl2, crystal → Ti(C5H5)(C3H3N2)Cl2, gas", "static_energy_kJ_per_mol": {"rev-vdW-DF2": 107.8, "r²SCAN-D4": 98.7, "r²SCAN+rVV10": 112.4, "PBE0-D4": 101.2, "range": "13.7 kJ/mol, 13% of their mean size"}, "enthalpy_at_298_K_kJ_per_mol_guessed_as_2RT_less": {"rev-vdW-DF2": 102.9, "r²SCAN-D4": 93.7, "r²SCAN+rVV10": 107.4, "PBE0-D4": 96.2, "range": "13.7 kJ/mol, 14% of their mean size"}}], "parts_of_the_first_static_energy_kJ_per_mol": {"parting_the_rigid_molecules_in_rev-vdW-DF2": 111.9, "their_relaxing_in_the_gas_in_rev-vdW-DF2": -4.1, "the_D4_term_of_r²SCAN-D4": 52.3, "the_D4_term_of_PBE0-D4": 92.9}, "in_rev-vdW-DF2": {"mean_bonds_Å": {"measured": {"Ti–Cl": 2.296, "Ti–N": 2.02, "Ti–C": 2.328}, "relaxed_crystal": {"Ti–Cl": 2.297, "Ti–N": 2.034, "Ti–C": 2.361}, "gas": {"Ti–Cl": 2.263, "Ti–N": 2.044, "Ti–C": 2.372}}, "crystal": {"density_g_per_cm3": 1.689, "short_contacts_between_molecules_Å": {"C···C": 3.25, "Cl···H": 2.76, "C···H": 2.73, "Ti···C": 4.14}, "space_group": "Pbca", "hall_symbol": "-P 2ac 2ab", "cell_Å_and_degrees": [7.112, 11.912, 23.301, 90.0, 90.0, 90.0], "fractional_sites": "Ti 0.1497 0.4267 0.1139; Cl 0.9580 0.5816 0.1238; Cl 0.9317 0.3132 0.0710; N 0.1956 0.4201 0.2002; N 0.1931 0.3141 0.1779; C 0.2592 0.3002 0.2710; C 0.2371 0.4137 0.2563; C 0.2324 0.2405 0.2198; C 0.4225 0.5328 0.0959; C 0.3094 0.5386 0.0455; C 0.4795 0.4196 0.1031; C 0.2946 0.4292 0.0223; C 0.3988 0.3553 0.0582; H 0.2903 0.2658 0.3132; H 0.2502 0.4884 0.2830; H 0.2405 0.1510 0.2111; H 0.4576 0.6031 0.1237; H 0.2438 0.6134 0.0279; H 0.5621 0.3862 0.1384; H 0.2149 0.4059 0.9842; H 0.4130 0.2649 0.0533"}, "gas": {"Ti(C5H5)(C3H3N2)Cl2": {"search": "The learned potential OrbMol-v2 relaxed 16 shaken starts, with any groups turned, and no other isomer tried. DFT relaxed the shape that it has in the crystal's start, and the potential's lowest. The second ended lower, by 0.5 kJ/mol. One ring was then turned halfway to its next atom and it was relaxed again, which gained under 0.3 kJ/mol, if anything.", "ligand_atoms_at_bonding_distance": "Ti has 5 C and 2 Cl and 2 N", "dipole_D": 4.88, "structure_Å": "Ti -0.253 -0.262 0.040; Cl 0.125 -2.292 -0.883; Cl -2.325 0.093 -0.797; N 1.428 0.524 -0.816; N 0.456 1.470 -0.782; C 2.290 2.411 -1.619; C 2.550 1.067 -1.314; C 0.951 2.623 -1.257; C 0.996 -0.072 2.054; C 0.370 -1.343 2.059; C -0.024 0.920 2.090; C -1.036 -1.140 2.085; C -1.276 0.259 2.117; H 2.974 3.130 -2.058; H 3.455 0.479 -1.438; H 0.336 3.515 -1.328; H 2.065 0.114 1.990; H 0.873 -2.303 1.993; H 0.132 1.996 2.058; H -1.794 -1.917 2.036; H -2.251 0.738 2.104"}}}, "run_times": ["r²SCAN single point on a molecule, to choose its spin, in VASP (21 atoms): 76 s on 16 vCPUs (AMD EPYC).", "rev-vdW-DF2 relaxation of a crystal and its cell in VASP (168 atoms): 4,177 s on 16 vCPUs (AMD EPYC).", "single points on a crystal, up to r²SCAN+rVV10, in VASP (168 atoms): 1,163 s on 16 vCPUs (AMD EPYC).", "single points on a crystal, up to PBE0, in VASP (168 atoms): 3,721 s on 32 vCPUs (Intel Xeon).", "rev-vdW-DF2 single point on a molecule in its crystal's shape, in VASP (21 atoms): 98 s on 16 vCPUs (AMD EPYC).", "a search of a molecule's shapes, with the learned potential OrbMol-v2 (21 atoms): 44 s on 8 vCPUs (AMD EPYC).", "rev-vdW-DF2 relaxation of a molecule in VASP, 3 runs (21 atoms): 370 to 948 s each on 16 vCPUs (AMD EPYC).", "single points on a molecule, up to r²SCAN+rVV10, in VASP (21 atoms): 189 s on 16 vCPUs (AMD EPYC).", "single points on a molecule, up to PBE0, in VASP (21 atoms): 118 s on 16 vCPUs (AMD EPYC)."]}